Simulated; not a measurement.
{"formula": "La2Y6Mg", "space_group": "Pnnm", "property": "orbital make-up of the electronic states", "method": {"name": "r²SCAN, with Löwdin's projections of the states", "program": "our DFT code", "known_error": "In our tests on 61 crystals, our DFT code and VASP agreed within 0.05 eV on a centre and 1 point on a share nine times in ten, but another choice of orbitals often changes a share by 10 to 60% of itself, and typically moves a centre by 0.1 eV, or by 0.3 for an early metal's d and 0.7 for a metal's p."}, "notes": ["Our DFT code projects the states on free atoms' orbitals, made orthogonal by Löwdin's method, and our own script averages over energy, so counts and shares are approximate.", "A shell's centre is the mean energy of the middle 80% of its filled states, over all its element's atoms, and its marks are the means around their 10% and 90% points. Its count includes its share of the bonds, so a formally empty shell has one too.", "Energies are from the Fermi level, and states are counted down to −12 eV, or −17 for La 5d and Y 4d. A shell may have gaps between its marks, so its centre is a mean and needn't be a level. Weight in a distant band can pull a mark far out, and the centre too.", "Densities of states are of both spins, and are converged to about 5%, except beside narrow peaks and in dips. Those at the Fermi level are averaged over about 0.1 eV, so beside a steep edge they take in its tail.", "The rest of the states lies in shells that aren't named, such as most elements' outer s, or in no orbital, as between the atoms. Most metals' empty p shells aren't projected on, so their neighbours' counts and shares take in part of that weight.", "The d shells of La and Y are wide enough to take in part of the neighbours' states, so their weight in the filled states and at the Fermi level can be too high.", "The f shell of La is empty in the free atom, so its count is mixed in from other states, and its weight in the filled states and at the Fermi level depends much on the projection."], "caution": "The crystal's structure or ground state is in some doubt; see the notes after the results.", "structure": {"cell": {"a": 10.126, "b": 10.468, "c": 5.594}, "sites": [["La", "4g", 0.3038, 0.2622, 0], ["Y", "4g", 0.0223, 0.672, 0], ["Y", "4g", 0.3267, 0.9394, 0], ["Y", "4g", 0.3621, 0.6094, 0], ["Mg", "2a", 0, 0, 0]], "relaxed_in": "r²SCAN", "starting_structure": "a calculated one from the Alexandria database"}, "values": {"filled_shells": {"La 5d": {"electrons_per_atom": 2.7, "centre_eV": -1.04, "lower_mark_eV": -2.2, "upper_mark_eV": -0.2}, "La 4f": {"electrons_per_atom": 0.1, "centre_eV": -0.53, "lower_mark_eV": -1.4, "upper_mark_eV": -0.1}, "Y 4d": {"electrons_per_atom": 2.0, "centre_eV": -0.92, "lower_mark_eV": -2.1, "upper_mark_eV": -0.2}}, "states_at_the_fermi_level_per_eV_per_atom": 1.03, "mean_states_per_eV_per_atom_in_ranges_from_the_fermi_level": {"−1.5 to 0 eV": 1.16, "−0.3 to 0 eV": 1.19, "0 to 0.3 eV": 1.12, "0 to 1.5 eV": 1.45}, "shares_at_the_fermi_level_percent": {"Y 4d": 62, "La 5d": 20, "La 4f": 3, "the rest": 16}, "states_at_the_fermi_level_per_eV_per_atom_of_its_element": {"La 5d": 0.92, "La 4f": 0.12, "Y 4d": 0.97}}, "ground_state": {"method": "r²SCAN", "program": "our DFT code", "energy_above_hull_meV_per_atom": 94, "magnetic_order": "antiferromagnetic", "kind_of_order_is_decided_in_this_method": false}, "notes_on_the_results": {"notes": ["Within 1.5 eV of the Fermi level the density of states, per eV and atom and averaged over about 0.1 eV, is highest (1.68) at +1.25 eV. Within 1.5 eV of the Fermi level it is lowest (0.77) at −1.45 eV.", "The remaining notes are on the crystal's structure and ground state.", "The magnetic order is undecided, since the lowest states are too close to rank with confidence. DFT often gives a metal weak moments that the real one lacks, so this one's may not be real.", "In its magnetic order, a distortion strains the crystal by up to 1.2% and shifts atoms by up to 0.07 Å, which is averaged out in the structure that is given."]}, "run_times": {"this_property": ["Our DFT code, r²SCAN single point with density of states, 2 runs (36 atoms, 63 k-points, 300-point k-mesh for the density of states, spin-polarised): 17 to 23 min each on 32 vCPUs.", "Our DFT code, r²SCAN single point with density of states, with its SCF unconverged (36 atoms, 63 k-points, 300-point k-mesh for the density of states, spin-polarised): 20 min on 16 vCPUs (Intel Xeon).", "Together these used 27 vCPU-hours."]}}